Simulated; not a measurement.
{"material": "amorphous SiO₂/largely crystalline HfO₂ with an oxide layer of 75% Ho and 25% Ce", "family": "dipole layers between amorphous silica and largely crystalline hafnia", "design": {"dopant": "Ho", "codopant": "Ce", "share": 25}, "added_cations_1e14_per_cm2": {"Ce": 1.81, "Ho": 5.44}, "method": "Learned potentials made this structure. NEP89 quenched the two films, and PET-MAD relaxed them, and then, with every mass set to 25 u, melted the middle of the stack at 5000 K, held it at 3200 K for 4.5 ps, cooled it to 1400 K in 9 ps and then to 100 K, and relaxed it. r²SCAN in our DFT code at 500 eV (PAW, Γ point, dipole correction) then relaxed it for up to 12 steps, towards 0.12 eV/Å. Atoms tagged 0 stayed where the potentials put them, and those tagged 2 moved as one body. The undoped stacks' and crystalline oxides' values were calculated beforehand in our DFT code, with the same PAW files. A threshold shift is the vacuum step of a blank, which is the same stack with a layer of HfO₂, less this stack's. The learned potential is poor for open 4f shells, so it melted Y in place of Ho, and only the DFT relaxation tells the two apart. There Ho is trivalent, with its 4f electrons held in the core, so their levels are left out of the gap.", "check_against_measurements": "This method missed its check: for six elements, differences between mean shifts were 0.32 V off, where 0.25 was allowed and predicting no change gives 0.44. That supports a large change's direction, and not its size. The other quantities are unchecked. No measured shift was compared for Ce. No measured shift was compared for Ho.", "limits": "There is no silicon channel, gate metal or fixed charge, and the layer was put at the interface by hand. The potentials have no explicit long-range electrostatics. PET-MAD's energies favour large dipoles more than r²SCAN's do, so it probably exaggerates differences between layers. The slab's free faces can set its gap. The melt's height is fixed by an assumed volume for each oxide, which the added thickness mostly repeats.", "note": "This is one small glass. Its step scatters from glass to glass by 0.6 to 1.2 V, depending on the layer, so only the mean of many is a prediction. A state's shares are as our DFT code divides it among the atoms, and another division would give other shares.", "caution": "Some of these results are doubtful; see the notes after them.", "zero_of_the_shifts": "The blank only adds HfO₂ to HfO₂, which should shift nothing, yet its vacuum step lies 0.26 ± 0.05 V from that of the stack with no layer, for an unknown cause. So the zero of these shifts is unsure by about that much, and those from the blank were mostly more negative than the measured ones.", "threshold_shift_of_all_cells_V": {"mean": -0.411, "standard_error": 0.067, "cells": 126, "mean_from_the_stack_with_no_layer": -0.133}, "r2SCAN": {"vacuum_step_hafnia_less_silica_eV": -1.034, "slab_gap_eV": 1.992, "highest_filled_state_shares": {"O": 0.9, "Si": 0.0, "Hf": 0.03, "Ce": 0.06, "Ho": 0.01}, "lowest_empty_state_shares": {"O": 0.03, "Si": 0.0, "Hf": 0.0, "Ce": 0.97, "Ho": 0.0}, "threshold_shift_V": -0.256, "largest_force_left_eV_per_angstrom": 0.084, "dopants": {"Ce": {"effective_coordination_number": 4.0, "oxygen_bond_angstrom": 2.179, "share_of_its_oxygens_on_Si": 0.14, "share_of_its_oxygens_on_Hf": 0.29}, "Ho": {"effective_coordination_number": 5.45, "oxygen_bond_angstrom": 2.249, "share_of_its_oxygens_on_Si": 0.54, "share_of_its_oxygens_on_Hf": 0.31}}, "Si_O_Si_bridges": 42, "oxygens_on_one_Si": 12, "O_O_bonds": 0}, "structure_from_the_learned_potentials": {"cell_angstrom": [10.5, 10.5, 29.0], "elements": "O Si O Si O O O Si Si Si Si O O O O O O O Si O O O O O O O O Si Si O O O Si Si Si Si O O O O O Si O Si Si O O Si O O O Si Si Si O O Si O O O O O O O O O O Si Si O O Si O O O Hf Hf O O O O Hf Hf O O Hf O O O Hf Hf O Hf O O O O O O Hf Hf Hf O Hf Hf O O O O O O O O O Hf Hf Hf O O O O Hf Hf O O O Hf O O Hf O Hf Hf O Hf O O O O Hf O O O O Ce O Ho O O O O O O O O Ce O Ho O Ho O Ho O Ho Ho", "tags": "000111001000100001110011001000101100001100001110000111111100111110111110122111221122221221111121112222111211111111122221222222111121212122122222111111111111111111111", "positions_angstrom": [[5.39, 8.342, 5.662], [2.246, 3.444, 5.746], [2.34, 6.485, 7.73], [3.629, 8.988, 10.743], [8.872, 5.279, 10.351], [5.419, 3.934, 14.881], [1.194, 2.421, 5.028], [0.856, 8.887, 6.244], [8.954, 4.077, 9.3], [4.861, 2.137, 6.36], [2.404, 6.354, 6.101], [0.125, 1.775, 7.353], [9.752, 9.617, 10.25], [1.341, 10.381, 5.807], [5.27, 7.155, 7.978], [6.27, 3.005, 6.372], [5.158, 4.375, 8.221], [3.55, 3.486, 9.963], [2.064, 1.133, 10.881], [0.602, 8.651, 12.645], [3.773, 2.955, 5.453], [7.704, 4.504, 8.256], [9.052, 10.333, 12.756], [3.474, 8.649, 12.304], [3.962, 6.274, 5.732], [1.108, 8.76, 7.842], [2.614, 8.007, 9.888], [6.443, 4.4, 7.225], [5.823, 9.786, 6.276], [7.312, 9.922, 5.687], [7.423, 0.274, 10.099], [1.628, 7.661, 5.506], [4.995, 4.888, 13.598], [7.798, 0.681, 13.392], [0.986, 2.712, 8.333], [5.941, 8.342, 8.833], [6.418, 5.698, 6.233], [5.719, 9.681, 7.904], [2.585, 2.26, 11.935], [8.249, 1.728, 14.562], [4.353, 1.982, 7.912], [0.433, 1.247, 5.85], [5.031, 0.62, 5.802], [8.786, 10.09, 6.239], [10.25, 9.754, 11.819], [5.13, 8.597, 10.215], [3.224, 0.052, 10.49], [1.553, 7.498, 8.743], [9.752, 8.802, 5.976], [9.444, 0.815, 5.388], [1.853, 4.984, 5.411], [3.236, 3.718, 11.533], [9.72, 6.509, 10.968], [10.24, 5.554, 13.933], [0.892, 0.453, 11.772], [2.389, 5.03, 11.648], [7.282, 1.802, 10.585], [5.939, 2.462, 9.997], [0.121, 3.906, 8.98], [8.699, 10.322, 7.855], [7.544, 8.332, 9.135], [6.774, 9.994, 13.832], [3.819, 5.932, 13.945], [0.332, 6.933, 9.759], [1.51, 1.752, 9.51], [2.088, 3.343, 7.345], [8.703, 7.573, 11.606], [8.404, 9.731, 9.34], [4.764, 3.047, 9.058], [8.532, 2.673, 10.008], [7.269, 1.764, 12.22], [5.295, 6.881, 6.376], [6.384, 5.638, 13.215], [7.745, 0.584, 23.968], [7.417, 9.334, 22.154], [4.715, 5.86, 19.78], [7.26, 0.484, 18.406], [0.778, 7.538, 20.325], [10.186, 0.589, 23.917], [4.889, 9.34, 21.958], [1.071, 6.217, 14.574], [2.038, 4.026, 18.403], [1.055, 4.084, 22.443], [2.494, 4.083, 23.97], [4.936, 7.589, 23.916], [8.891, 5.834, 23.543], [8.628, 5.998, 18.243], [7.745, 4.084, 23.972], [2.168, 2.334, 22.155], [9.861, 2.282, 19.784], [7.37, 7.554, 18.703], [6.118, 5.849, 18.312], [7.408, 4.207, 18.282], [6.031, 0.629, 20.08], [2.495, 0.583, 23.969], [2.905, 8.47, 15.345], [5.939, 9.101, 18.245], [0.793, 0.649, 20.287], [7.417, 2.335, 22.156], [3.64, 5.833, 23.544], [3.641, 9.332, 23.543], [6.305, 4.085, 22.444], [3.505, 4.155, 19.778], [9.964, 5.8, 19.791], [9.831, 9.358, 19.849], [2.167, 9.334, 22.155], [2.715, 4.042, 16.519], [6.059, 7.572, 20.302], [0.795, 9.336, 18.424], [0.759, 4.051, 20.238], [0.74, 2.349, 18.178], [5.987, 4.123, 20.334], [3.505, 0.575, 20.171], [3.276, 9.377, 18.271], [4.709, 2.421, 19.824], [1.054, 0.584, 22.444], [8.891, 2.335, 23.545], [10.186, 4.089, 23.913], [10.14, 2.341, 21.959], [8.445, 9.308, 18.243], [7.746, 7.584, 23.969], [1.055, 7.584, 22.441], [8.89, 9.334, 23.544], [2.495, 7.583, 23.967], [10.139, 9.343, 21.958], [10.139, 5.843, 21.958], [4.663, 9.344, 19.835], [8.617, 1.988, 18.024], [8.747, 0.57, 20.085], [2.089, 7.67, 18.794], [2.167, 5.833, 22.155], [2.09, 0.531, 18.736], [6.305, 7.584, 22.443], [3.517, 7.624, 20.203], [6.304, 0.584, 22.443], [8.778, 7.602, 20.158], [7.418, 5.833, 22.157], [10.186, 7.589, 23.914], [3.782, 0.663, 15.209], [3.64, 2.333, 23.545], [4.89, 2.34, 21.961], [4.935, 4.088, 23.916], [4.936, 0.586, 23.915], [4.889, 5.843, 21.96], [5.234, 9.452, 15.781], [4.591, 3.851, 12.419], [9.796, 2.325, 16.044], [8.045, 3.943, 16.433], [0.735, 0.702, 15.441], [0.946, 5.857, 18.31], [10.016, 3.99, 14.365], [0.007, 5.856, 12.294], [6.218, 7.8, 15.372], [8.764, 4.012, 19.805], [6.182, 0.71, 16.668], [2.014, 10.126, 14.333], [3.327, 2.106, 18.202], [2.13, 6.887, 12.594], [8.788, 6.207, 14.271], [7.699, 4.119, 14.361], [5.886, 2.76, 18.189], [4.565, 2.436, 16.304], [3.433, 6.284, 18.047], [7.39, 7.654, 13.388], [2.857, 6.134, 15.843]]}, "structure_after_r2SCAN": {"cell_angstrom": [10.5, 10.5, 29.0], "elements": "O Si O Si O O O Si Si Si Si O O O O O O O Si O O O O O O O O Si Si O O O Si Si Si Si O O O O O Si O Si Si O O Si O O O Si Si Si O O Si O O O O O O O O O O Si Si O O Si O O O Hf Hf O O O O Hf Hf O O Hf O O O Hf Hf O Hf O O O O O O Hf Hf Hf O Hf Hf O O O O O O O O O Hf Hf Hf O O O O Hf Hf O O O Hf O O Hf O Hf Hf O Hf O O O O Hf O O O O Ce O Ho O O O O O O O O Ce O Ho O Ho O Ho O Ho Ho", "tags": "000111001000100001110011001000101100001100001110000111111100111110111110122111221122221221111121112222111211111111122221222222111121212122122222111111111111111111111", "positions_angstrom": [[5.39, 8.342, 5.662], [2.246, 3.444, 5.746], [2.34, 6.485, 7.73], [3.644, 9.052, 10.697], [8.854, 5.273, 10.329], [5.611, 4.048, 14.549], [1.194, 2.421, 5.028], [0.856, 8.887, 6.244], [8.959, 4.071, 9.279], [4.861, 2.137, 6.36], [2.404, 6.354, 6.101], [0.125, 1.775, 7.353], [9.81, 9.614, 10.152], [1.341, 10.381, 5.807], [5.27, 7.155, 7.978], [6.27, 3.005, 6.372], [5.158, 4.375, 8.221], [3.497, 3.424, 9.875], [2.122, 1.145, 10.828], [0.641, 8.608, 12.528], [3.773, 2.955, 5.453], [7.704, 4.504, 8.256], [9.147, 10.365, 12.621], [3.465, 8.782, 12.263], [3.962, 6.274, 5.732], [1.108, 8.76, 7.842], [2.584, 8.008, 9.938], [6.443, 4.4, 7.225], [5.823, 9.786, 6.276], [7.312, 9.922, 5.687], [7.44, 0.252, 10.094], [1.628, 7.661, 5.506], [5.188, 4.976, 13.26], [7.888, 0.673, 13.273], [0.986, 2.712, 8.333], [5.941, 8.342, 8.833], [6.418, 5.698, 6.233], [5.719, 9.681, 7.904], [2.649, 2.243, 11.909], [8.397, 1.73, 14.389], [4.353, 1.982, 7.912], [0.433, 1.247, 5.85], [5.031, 0.62, 5.802], [8.786, 10.09, 6.239], [10.313, 9.724, 11.711], [5.126, 8.59, 10.206], [3.29, 0.101, 10.362], [1.553, 7.498, 8.743], [9.752, 8.802, 5.976], [9.444, 0.815, 5.388], [1.853, 4.984, 5.411], [3.263, 3.701, 11.444], [9.726, 6.52, 10.866], [10.387, 5.563, 13.729], [0.995, 0.391, 11.704], [2.396, 4.99, 11.561], [7.295, 1.794, 10.53], [5.951, 2.448, 9.956], [0.121, 3.906, 8.98], [8.699, 10.322, 7.855], [7.546, 8.322, 9.117], [6.884, 9.963, 13.668], [4.046, 6.081, 13.533], [0.313, 6.916, 9.657], [1.484, 1.747, 9.502], [2.088, 3.343, 7.345], [8.759, 7.621, 11.497], [8.415, 9.715, 9.322], [4.77, 3.04, 9.037], [8.55, 2.657, 9.969], [7.295, 1.79, 12.162], [5.295, 6.881, 6.376], [6.596, 5.658, 12.838], [7.931, 0.731, 23.414], [7.603, 9.481, 21.6], [4.908, 6.013, 19.248], [7.442, 0.612, 17.901], [0.969, 7.686, 19.75], [10.372, 0.736, 23.363], [5.074, 9.487, 21.404], [1.245, 6.219, 14.309], [2.229, 4.141, 17.919], [1.24, 4.231, 21.889], [2.68, 4.23, 23.416], [5.121, 7.736, 23.362], [9.076, 5.981, 22.989], [8.831, 6.129, 17.7], [7.931, 4.231, 23.418], [2.353, 2.481, 21.602], [10.027, 2.413, 19.276], [7.562, 7.681, 18.135], [6.315, 5.986, 17.795], [7.574, 4.343, 17.805], [6.209, 0.78, 19.555], [2.681, 0.73, 23.415], [2.984, 8.452, 15.161], [6.135, 9.245, 17.752], [0.968, 0.79, 19.735], [7.603, 2.482, 21.602], [3.825, 5.98, 22.99], [3.826, 9.479, 22.989], [6.49, 4.232, 21.891], [3.698, 4.3, 19.274], [10.166, 5.95, 19.229], [10.018, 9.489, 19.292], [2.353, 9.481, 21.601], [2.924, 4.12, 16.037], [6.249, 7.713, 19.752], [0.993, 9.479, 17.876], [0.953, 4.194, 19.697], [0.901, 2.495, 17.66], [6.189, 4.258, 19.785], [3.668, 0.704, 19.644], [3.496, 9.542, 17.719], [4.889, 2.568, 19.295], [1.24, 0.731, 21.89], [9.077, 2.482, 22.991], [10.372, 4.236, 23.36], [10.326, 2.488, 21.405], [8.639, 9.452, 17.679], [7.931, 7.731, 23.415], [1.241, 7.731, 21.887], [9.076, 9.481, 22.99], [2.68, 7.73, 23.414], [10.325, 9.49, 21.404], [10.324, 5.99, 21.404], [4.836, 9.493, 19.317], [8.771, 2.131, 17.567], [8.922, 0.682, 19.577], [2.291, 7.822, 18.223], [2.353, 5.98, 21.601], [2.268, 0.667, 18.197], [6.49, 7.731, 21.89], [3.687, 7.79, 19.657], [6.49, 0.73, 21.889], [8.962, 7.74, 19.596], [7.603, 5.98, 21.603], [10.372, 7.736, 23.36], [3.838, 0.668, 14.92], [3.826, 2.48, 22.991], [5.075, 2.487, 21.407], [5.121, 4.235, 23.362], [5.122, 0.733, 23.362], [5.074, 5.99, 21.406], [5.312, 9.484, 15.516], [4.703, 3.885, 12.163], [10.014, 2.44, 15.696], [8.236, 4.038, 15.988], [0.86, 0.758, 15.211], [1.168, 5.987, 17.755], [10.192, 3.979, 14.038], [0.098, 5.893, 12.11], [6.319, 7.767, 15.201], [8.965, 4.165, 19.293], [6.269, 0.827, 16.233], [2.088, 10.108, 14.12], [3.487, 2.254, 17.717], [2.194, 6.914, 12.347], [8.939, 6.193, 14.103], [7.864, 4.058, 13.97], [6.031, 2.919, 17.655], [4.705, 2.502, 15.854], [3.668, 6.408, 17.563], [7.519, 7.618, 13.306], [3.104, 6.19, 15.447]]}, "notes_on_the_results": {"known_limit": "Where our DFT code holds a lanthanide's 4f shell in the core, it uses pslibrary's PAW files with an added f projector. That projector was set by agreement with VASP, so a repeat in VASP isn't wholly independent. "}, "run_times": ["melt and quench of 2 cells with the learned potential PET-MAD, 64 runs (165 atoms): 2,097 to 5,542 s each on 4 vCPUs (AMD EPYC, Intel Xeon).", "r²SCAN relaxation in our DFT code, 128 runs (165 atoms): 341 to 6,477 s each on 16 vCPUs (AMD EPYC, Intel Xeon).", "HSE06 single point in our DFT code, 4 runs (165 atoms): 601 to 777 s each on 16 vCPUs (AMD EPYC)."]}